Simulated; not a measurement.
{"formula": "RbTlPb2F6", "space_group": "Amm2", "property": "refractive index and optical absorption", "method": {"name": "r²SCAN by independent particles, moved to HSE06's gap, without excitons, local fields, phonons or spin–orbit coupling", "program": "dft", "known_error": "In our tests on 54 crystals with direct gaps over 1.2 eV, it missed the refractive index measured below the gap by 3% on average, while Abbe numbers were about a quarter too high, and absorption near the edge was often only half the measured."}, "notes": ["If p, d or f levels of Tl and Pb form a band edge, spin–orbit coupling mixes them, which can shrink the spread between polarisations.", "The onsets share the error of HSE06's gap. In our tests on ten halides of Tl or Pb, HSE06 without spin–orbit coupling missed the measured gap by 0.3 eV on average, either way.", "In our tests on five halides of Tl or Pb, HSE06's gap with the coupling was 0.4 to 1.0 eV narrower than the measured one.", "Coordinates of k are in the reciprocal axes of the conventional cell.", "The remaining notes are on the crystal's structure and ground state.", "Without spin–orbit coupling, the gap in r²SCAN of a halide of Tl or Pb is typically about 10% too narrow.", "With spin–orbit coupling a gap in r²SCAN is usually too narrow, so it needn't be nearer the real one than the gap without."], "caution": "Some of these results are doubtful; see the notes after them.", "structure": {"cell": {"a": 4.667, "b": 8.992, "c": 9.848}, "sites": [["Rb", "2a", 0, 0, 0], ["Tl", "2a", 0, 0, 0.4361], ["Pb", "4e", 0.5, 0.2374, 0.7175], ["F", "2b", 0.5, 0, 0.1771], ["F", "2b", 0.5, 0, 0.8361], ["F", "4d", 0, 0.2044, 0.2457], ["F", "4e", 0.5, 0.1903, 0.4344]], "relaxed_in": "r²SCAN", "starting_structure": "a calculated one, made by putting other elements into a structure from the Materials Project or the Crystallography Open Database and relaxing it with the learned potential PET-OMat"}, "values": {"refractive_index_at_long_wavelengths": 1.74, "electronic_permittivity": 3.03, "refractive_index_at_589_nm": 1.78, "birefringence_at_long_wavelengths": 0.008, "birefringence_at_589_nm": 0.009, "abbe_number": 28, "onset_of_direct_absorption_at_1_per_μm_eV": 4.8, "onset_above_band_gap_eV": 0.6, "onset_of_direct_absorption_at_10_per_μm_eV": 5.31, "direct_absorption_at_589_nm_per_μm": 0, "efficiency_of_an_ideal_solar_cell_0.5_μm_thick_by_direct_absorption_percent": 0.0}, "ground_state": {"method": "r²SCAN", "program": "dft", "energy_above_hull_meV_per_atom": 33, "magnetic_order": "none"}, "notes_on_the_results": {"notes": ["Every transition is moved up by 0.75 eV, which makes the least direct gap 4.78 eV, as in HSE06. The band gap in HSE06 is 4.20 eV, and without phonons nothing is absorbed between the two.", "The transition across r²SCAN's least direct gap, at the zone-boundary point k = (0.5, 0, 1), is allowed: its Kane energy 2|p|²/m is 1.45 eV, as a mean over polarisations (4.3 along a, 0.00 along b and 0.00 along c). That is summed over the 2 transitions within about 0.03 eV of the lowest.", "Some polarisation reaches 1 per μm at 4.78 eV, and at 5.24 eV all of them do, a spread of 0.46 eV. By axis, it is first reached at 4.78 eV along a, 5.24 eV along b and 5.18 eV along c.", "Up to 12 eV, the mean ε₂, smoothed by 0.1 eV, has peaks of 3.9 at 5.9 eV, 3.6 at 6.6 eV and 3.5 at 8.1 eV.", "Spin–orbit coupling, which is left out, narrows the least direct gap by 0.22 eV, and may move the onsets by as much."]}, "run_times": {"this_property": ["HSE06 single point with band energies (10 atoms, 36 k-points, bands at 2 k-points): 6 s on 16 vCPUs (AMD EPYC).", "r²SCAN single point with independent-particle optics (10 atoms, 90 k-points, 86 bands, k·p interpolation between the k-points): 57 s on 4 vCPUs (Intel Xeon).", "r²SCAN single point with independent-particle optics (10 atoms, 90 k-points, 1 k-point for the optics, 22 empty bands): 23 s on 4 vCPUs (Intel Xeon).", "Together these used 6.9 vCPU-minutes."]}}